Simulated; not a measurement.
{"conductor": "RuAl (CsCl type)", "boundary": "Σ21 (4-21)[11-2] symmetric tilt boundary", "disorientation_deg": 44.4, "series": ["The resistance of grain boundaries in RuAl (CsCl type): symmetric tilt about [11-2]", "The resistance of the Σ21 (4-21)[11-2] symmetric tilt boundary in cubic conductors"], "method": "Landauer transmission at zero bias between two semi-infinite perfect crystals, from plane-wave PAW DFT in our DFT code, in r²SCAN, PBEsol and LAK (the meta-GGA of Lebeda, Aschebrock and Kümmel), all on one structure. The junction's potential comes from a slab of 296 atoms, with about 15 Å or more of each crystal, k-points that span 38 Å or more, a Gaussian smearing of 0.1 eV and no search for lower electronic states. The program then solved that slab again with Fermi–Dirac occupations at 300 K, on k-points that it chose for an error of 1% in the resistance (82 inequivalent ones in r²SCAN, where the table of runs counts the first run's). Each crystal's potential comes from a bulk run of its own. The plane waves fade out smoothly around 450 eV in r²SCAN, 360 eV in PBEsol and 570 eV in LAK. The conductance per area, G, is averaged over the electrons' energies at 300 K, with the atoms at rest, and is summed over 193 inequivalent k-points in r²SCAN, which the program refined. With G₁ and G₂ the perfect crystals' ballistic conductances, the specific resistance is 1/G − (1/G₁ + 1/G₂)/2, a formula that takes the arriving electrons' directions to be randomised. 1 fΩ m² is 10⁻¹⁵ Ω m².", "structure_found_by": "The clean boundary is flat, ordered and at 0 K. 2,207 trials on interatomic potentials, ranked by the learned potential PET-MAD, proposed its forms, at the crystal's own composition. r²SCAN relaxed the best in a periodic bicrystal, whose boundaries are about 12 Å apart, and this is the lowest that ended soundly, or the simplest that ties with it. It was then set between two perfect crystals at r²SCAN's lattice, which were held at the offset of that bicrystal's grains, and r²SCAN relaxed the 19 Å between them again, in a slab with about 7 Å or more of each.", "tests": "On 15 ordered grain boundaries in 11 conductors, 25 Å of each crystal in the slab changed the resistance by at most 0.5%. Relaxing a region about 10 Å thicker around each of those boundaries changed its resistance by at most 2%. As a second code, SIESTA with TBtrans repeated 200 of our smaller ordered boundaries in PBEsol, on the same structures and by the same formula. Of those, 95 had a guest, and 183 were drawn at random. It gave no result on 2 more. Our DFT code's whole resistance differed from SIESTA's by a median 1.3%, and by at most 20%.", "lab_check": "We found no usable measurement of the resistance of a boundary or fault in such a compound. On elemental metals' clean boundaries this method missed its lab check, as in earlier studies, since real polycrystals resisted up to several times as much.", "results": {"r²SCAN": {"specific_resistance_fOhm_m2": 1.31, "conductance_per_fOhm_m2": 0.4874, "perfect_crystal's_ballistic_conductance_per_fOhm_m2": 1.35, "percent_of_channels_reflected": 63.8, "program's_estimate_of_the_k_sum's_error_in_the_conductance_percent": 0.6}, "PBEsol": {"specific_resistance_fOhm_m2": 1.24, "conductance_per_fOhm_m2": 0.5057, "perfect_crystal's_ballistic_conductance_per_fOhm_m2": 1.35, "percent_of_channels_reflected": 62.5, "program's_estimate_of_the_k_sum's_error_in_the_conductance_percent": 0.7}, "LAK": {"specific_resistance_fOhm_m2": 1.41, "conductance_per_fOhm_m2": 0.4641, "perfect_crystal's_ballistic_conductance_per_fOhm_m2": 1.34, "percent_of_channels_reflected": 65.4, "program's_estimate_of_the_k_sum's_error_in_the_conductance_percent": 0.5}}, "range_across_methods_as_percent_of_their_mean": 13.1, "resistivity_that_one_such_boundary_across_a_line_every_10_nm_would_add_uOhm_cm": {"r²SCAN": 13.1, "PBEsol": 12.4, "LAK": 14.1}, "copper_calculated_likewise": {"boundary": "Σ5 (210)[001] symmetric tilt boundary", "specific_resistance_fOhm_m2": {"r²SCAN": 0.142, "PBEsol": 0.14, "LAK": 0.146}, "this_boundary's_over_that": {"r²SCAN": 9.2, "PBEsol": 8.9, "LAK": 9.7}}, "the_boundary": {"about": "In r²SCAN, for the clean boundary in the periodic bicrystal. A bond joins unlike atoms within 3.23 Å. An atom is disturbed if its neighbours lie, as a root mean square, over a tenth of the shortest bond from their places in either grain.", "lattice_constants_A": [2.983, 2.983, 2.983], "energy_J_m2": 1.715, "excess_volume_A3_per_A2": 0.39, "repeat's_area_A2": 81.6, "the_boundary's_plane_is": "a mirror", "disturbed_atoms_per_nm2": 31.9, "net_bonds_missing_per_nm2": 15.9, "shortest_distances_A": {"bicrystal": {"Al–Al": 2.47, "Al–Ru": 2.39, "Ru–Ru": 2.34}, "bulk": {"Al–Al": 2.98, "Al–Ru": 2.58, "Ru–Ru": 2.98}}}, "its_electrons": {"method": "r²SCAN", "percent_reflected_at_0.15_eV_below_the_Fermi_level_at_it_and_0.15_eV_above": [61, 64, 66]}, "structure": {"repeat_in_the_plane_A": [[7.3069, 0.0, 0.0], [0.0, 11.1615, 0.0]], "lower_crystal": {"fills_the_heights_below_A": 3.124, "vectors_A": [[-3.6535, 5.5807, 0.0], [-3.6535, -5.5807, 0.0], [-2.4356, 1.5945, 0.651]], "atoms_A": [["Ru", 3.653, -2.392, 5.24], ["Al", 3.653, 0.0, 6.216]]}, "atoms_between_A": [["Ru", 3.648, 3.982, 3.282], ["Ru", -0.007, 9.564, 3.282], ["Al", 6.096, 4.78, 3.599], ["Al", 2.436, 10.361, 3.611], ["Ru", 1.218, 5.582, 3.943], ["Ru", 4.873, -0.001, 3.938], ["Al", 3.651, 6.381, 4.259], ["Al", -0.004, 0.801, 4.269], ["Ru", 6.093, 7.175, 4.586], ["Ru", 2.438, 1.591, 4.589], ["Al", 1.217, 7.975, 4.914], ["Al", 4.875, 2.389, 4.919], ["Ru", 3.654, 8.773, 5.245], ["Ru", 0.003, 3.197, 5.248], ["Al", 6.082, 9.575, 5.579], ["Al", 2.439, 3.987, 5.574], ["Ru", 1.222, 10.363, 5.885], ["Ru", 4.894, 4.789, 5.858], ["Al", 3.673, -0.009, 6.218], ["Al", 0.009, 5.577, 6.237], ["Ru", 6.097, 0.809, 6.559], ["Ru", 2.441, 6.395, 6.537], ["Al", 1.221, 1.61, 6.857], ["Al", 4.882, 7.181, 6.858], ["Ru", -0.002, 7.973, 7.19], ["Ru", 3.662, 2.384, 7.196], ["Al", 2.425, 8.762, 7.545], ["Al", 6.07, 3.205, 7.544], ["Ru", 4.867, 9.551, 7.88], ["Ru", 1.227, 3.985, 7.877], ["Al", 3.687, 4.789, 8.054], ["Al", 7.296, 10.345, 8.15], ["Ru", 2.415, -0.009, 8.459], ["Ru", 6.075, 5.594, 8.52], ["Al", 1.199, 6.387, 8.787], ["Al", 4.833, 0.788, 8.825], ["Ru", 7.292, 1.575, 9.148], ["Ru", 3.678, 7.146, 9.151], ["Al", 2.385, 2.335, 9.451], ["Al", 6.068, 7.938, 9.509], ["Ru", 1.134, 8.749, 9.84], ["Ru", 4.716, 3.264, 9.871], ["Al", 7.237, 3.942, 10.058], ["Al", 3.595, 9.559, 10.092], ["Ru", 2.485, 4.746, 10.406], ["Ru", 6.1, 10.3, 10.476], ["Al", 1.209, 11.129, 10.692], ["Al", 4.89, 5.628, 10.872], ["Ru", 3.553, 0.818, 11.105], ["Ru", 0.021, 6.294, 11.147], ["Al", 5.986, 1.596, 11.174], ["Al", 2.446, 7.229, 11.198], ["Al", -0.001, 8.633, 12.432], ["Al", 3.693, 3.074, 12.432], ["Al", 4.735, 10.29, 12.432], ["Ru", 4.822, 7.789, 12.432], ["Ru", 1.35, 4.44, 12.432], ["Ru", 6.178, 3.985, 12.432], ["Ru", 2.343, 9.609, 12.432], ["Ru", 0.979, 1.949, 12.432], ["Al", 2.446, 7.229, 13.667], ["Al", 5.986, 1.596, 13.691], ["Ru", 0.021, 6.294, 13.717], ["Ru", 3.553, 0.818, 13.76], ["Al", 4.89, 5.628, 13.993], ["Al", 1.209, 11.129, 14.173], ["Ru", 6.1, 10.3, 14.389], ["Ru", 2.485, 4.746, 14.459], ["Al", 3.595, 9.559, 14.773], ["Al", 7.237, 3.942, 14.807], ["Ru", 4.716, 3.264, 14.994], ["Ru", 1.134, 8.749, 15.025], ["Al", 6.068, 7.938, 15.355], ["Al", 2.385, 2.335, 15.414], ["Ru", 3.678, 7.146, 15.714], ["Ru", 7.292, 1.575, 15.717], ["Al", 4.833, 0.788, 16.039], ["Al", 1.199, 6.387, 16.078], ["Ru", 6.075, 5.594, 16.345], ["Ru", 2.415, -0.009, 16.406], ["Al", 7.296, 10.345, 16.715], ["Al", 3.687, 4.789, 16.811], ["Ru", 1.227, 3.985, 16.988], ["Ru", 4.867, 9.551, 16.985], ["Al", 6.07, 3.205, 17.321], ["Al", 2.425, 8.762, 17.32], ["Ru", 3.662, 2.384, 17.669], ["Ru", -0.002, 7.973, 17.675], ["Al", 4.882, 7.181, 18.007], ["Al", 1.221, 1.61, 18.008], ["Ru", 2.441, 6.395, 18.328], ["Ru", 6.097, 0.809, 18.306], ["Al", 3.673, -0.009, 18.647], ["Al", 0.009, 5.577, 18.628], ["Ru", 1.222, 10.363, 18.98], ["Ru", 4.894, 4.789, 19.007], ["Al", 6.082, 9.575, 19.286], ["Al", 2.439, 3.987, 19.291], ["Ru", 3.654, 8.773, 19.62], ["Ru", 0.003, 3.197, 19.617], ["Al", 1.217, 7.975, 19.951], ["Al", 4.875, 2.389, 19.946], ["Ru", 6.093, 7.175, 20.279], ["Ru", 2.438, 1.591, 20.276], ["Al", 3.651, 6.381, 20.606], ["Al", -0.004, 0.801, 20.596], ["Ru", 1.218, 5.582, 20.922], ["Ru", 4.873, -0.001, 20.927], ["Al", 6.096, 4.78, 21.266], ["Al", 2.436, 10.361, 21.254], ["Ru", 3.648, 3.982, 21.583], ["Ru", -0.007, 9.564, 21.583]], "upper_crystal": {"fills_the_heights_above_A": 21.741, "vectors_A": [[3.6535, -5.5807, 0.0], [3.6535, 5.5807, 0.0], [2.4356, -1.5945, 0.651]], "atoms_A": [["Ru", 3.653, 2.392, 17.672], ["Al", 3.653, 0.0, 18.649]]}}, "run_times": ["r²SCAN relaxation between two leads, in our DFT code (200 atoms): 20 s on one H200.", "r²SCAN transmission in our DFT code (296 atoms): 833 s on one H200.", "PBEsol transmission in our DFT code (296 atoms): 384 s on one H200.", "LAK transmission in our DFT code (296 atoms): 1,335 s on one H200."]}